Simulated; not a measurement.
{"formula": "ScHfPdAu", "space_group": "F-43m", "property": "Bader charges", "method": {"name": "r²SCAN, with Bader's analysis of the density", "program": "our DFT code", "known_error": "In our tests on over 100 crystals, our DFT code's and VASP's mean charges of an element differed by 0.01 e in the median, and by about 0.3 e at most, in perchlorates, where our DFT code's match a calculation with all the electrons."}, "notes": ["A Bader charge is not an oxidation state: in a salt it's usually smaller, and in an alloy it also counts how the atoms share the space.", "Our own script averages the atoms' charges, and gives any maximum of the density on a bond between two like atoms of a non-metal or metalloid to those atoms.", "Electrons between the atoms, as in an electride, count as an atom's unless the density has a maximum there.", "The values leave out spin–orbit coupling."], "structure": {"cell": {"a": 6.69}, "sites": [["Sc", "4a", 0, 0, 0], ["Hf", "4b", 0.5, 0.5, 0.5], ["Pd", "4c", 0.25, 0.25, 0.25], ["Au", "4d", 0.75, 0.75, 0.75]], "relaxed_in": "r²SCAN", "starting_structure": "a calculated one from the Alexandria database"}, "values": {"mean_charges_e": {"Sc": 1.63, "Hf": 1.67, "Pd": -1.5, "Au": -1.8}, "mean_basin_volumes_Å3": {"Sc": 10.7, "Hf": 14.6, "Pd": 23.5, "Au": 26.1}}, "ground_state": {"method": "r²SCAN", "program": "our DFT code", "energy_above_hull_meV_per_atom": 91, "magnetic_order": "none"}, "run_times": {"this_property": ["Our DFT code, r²SCAN single point with Bader charges (4 atoms, 14×14×14 k-mesh): 19 s on 4 vCPUs (AMD EPYC)."]}}